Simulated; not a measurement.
{"material": "amorphous Ti₀.₉La₀.₁O₁.₉₅ on GaN", "family": "amorphous insulators on GaN and silicon carbide", "design": {"channel": "GaN", "host": "Ti", "guest": "La", "share": 0.1, "nitrogen": 0}, "what": "one periodic stack of amorphous Ti₀.₉La₀.₁O₁.₉₅ and GaN(0001), with two interfaces", "formula": "Ga120La4Ti33H18N120O81", "method": "Quenched from the melt with the learned potential PET-MAD, and partly relaxed in r²SCAN with the channel's inner planes held. The barriers use this stack's line-up, HSE06 edges for the channel, and dielectric-dependent PBE0 edges for the vibrating glass. The channel is two mirrored halves, whose backs are capped with hydrogen and face each other across a gap.", "check_against_measurements": {"summary": "Barriers for holes were compared with 18 photoemission values from three groups, mostly of simple oxides on GaN. A change of insulator within one group's values was 0.63 eV off, against 1.03 eV for predicting no change, but among the metal oxides alone it was hardly better than predicting no change. Barriers for electrons failed the same check (1.6 eV off, no better than no change), and oxynitrides, the interface's own dipole and the other properties are unchecked.", "properties": {"barrier for holes": {"bar": "missed, with an error in a change of 0.63 eV, where 0.5 was allowed and predicting no change gives 1.03", "least_change_taken_as_resolved": "0.65 eV"}}, "failed": {"barrier for electrons": "an error in a change of 1.63 eV, against a bar of 0.50 and 1.60 for predicting no change"}}, "known_limit": "Against 12 measured cases on GaN and SiC, ten of this method's conduction edges were within about 0.8 eV, as often high as low. MgO's was about 3 eV too low, and that of an oxide of Al and Ti 1.5 eV too high. So a change in the barrier for electrons between insulators was no better than predicting none.", "caveats": ["By our own rule, a cell is partly crystallised if its cations' strongest Bragg peak is over half a perfect crystal's. Glassy ones have 0.15 to 0.4 of it, and some lie between.", "The hybrid's gaps of these glasses can miss those of real films by about 2 eV either way. Silica's is 9.9 eV against a measured 8.9 (Afanas'ev and Stesmans, 2000), and MgO's barriers on GaN are 2.3 eV for holes and 0.1 for electrons, against a measured 1.2 and 2.8 (Supardan and colleagues, 2019)."], "against_photoemission": "This very pair wasn't compared. In the check's TiO₂ on GaN, the insulator's conduction edge over the channel's valence edge is 0.53 eV above one group's measured value, and the barrier for holes is 0.34 eV above one group's measured value. This design may miss by another amount.", "quench_ps": 13.8, "partly_crystallised": false, "strongest_bragg_peak_of_the_cations": 0.176, "barriers_ev": {"electrons": 0.776, "holes": 0.825}, "r2scan_gap_at_one_k_point_ev": 2.272, "largest_force_left_ev_angstrom": 0.071, "structure_from_learned_potential": {"lattice_angstrom": [[9.567, 5.524, 0.0], [-9.567, 5.524, 0.0], [0.0, 0.0, 45.467]], "sites_fractional": [["Ga", 0.0022, 0.5041, 0.6171], ["Ga", 0.1717, 0.8358, 0.6177], ["Ga", 0.0057, 0.0054, 0.6199], ["Ga", 0.1675, 0.3362, 0.6149], ["Ga", 0.3322, 0.6673, 0.6123], ["Ga", 0.3366, 0.1696, 0.6148], ["Ga", 0.5, 0.5017, 0.6151], ["Ga", 0.6662, 0.836, 0.615], ["Ga", 0.5014, 0.0021, 0.6171], ["Ga", 0.6672, 0.3366, 0.6173], ["Ga", 0.8309, 0.6714, 0.6176], ["Ga", 0.8375, 0.1735, 0.6185], ["N", 0.1652, 0.6693, 0.6019], ["N", 0.3343, 0.0001, 0.6021], ["N", 0.1681, 0.1684, 0.6029], ["N", 0.3342, 0.4999, 0.6012], ["N", 0.5003, 0.8371, 0.6015], ["N", 0.5027, 0.3374, 0.602], ["N", 0.6661, 0.6695, 0.6017], ["N", 0.8372, 0.0044, 0.6048], ["N", 0.6693, 0.1704, 0.6039], ["N", 0.8353, 0.5053, 0.6041], ["N", 0.0028, 0.8364, 0.6051], ["N", 0.9998, 0.3376, 0.6023], ["Ga", 0.1655, 0.6671, 0.5593], ["Ga", 0.3334, 0.9992, 0.5597], ["Ga", 0.1664, 0.1662, 0.5599], ["Ga", 0.3335, 0.4992, 0.5588], ["Ga", 0.5005, 0.8347, 0.5591], ["Ga", 0.5007, 0.3339, 0.5594], ["Ga", 0.6668, 0.6669, 0.5593], ["Ga", 0.8349, 0.0014, 0.5608], ["Ga", 0.6673, 0.1673, 0.5605], ["Ga", 0.8337, 0.5008, 0.5605], ["Ga", 0.0006, 0.834, 0.561], ["Ga", 0.9994, 0.3338, 0.5598], ["N", 0.0, 0.5, 0.5459], ["N", 0.1667, 0.8333, 0.5459], ["N", 0.0, 0.0, 0.5459], ["N", 0.1667, 0.3333, 0.5459], ["N", 0.3333, 0.6667, 0.5459], ["N", 0.3333, 0.1667, 0.5459], ["N", 0.5, 0.5, 0.5459], ["N", 0.6667, 0.8333, 0.5459], ["N", 0.5, 0.0, 0.5459], ["N", 0.6667, 0.3333, 0.5459], ["N", 0.8333, 0.6667, 0.5459], ["N", 0.8333, 0.1667, 0.5459], ["Ga", 0.0, 0.5, 0.5028], ["Ga", 0.1667, 0.8333, 0.5028], ["Ga", 0.0, 0.0, 0.5028], ["Ga", 0.1667, 0.3333, 0.5028], ["Ga", 0.3333, 0.6667, 0.5028], ["Ga", 0.3333, 0.1667, 0.5028], ["Ga", 0.5, 0.5, 0.5028], ["Ga", 0.6667, 0.8333, 0.5028], ["Ga", 0.5, 0.0, 0.5028], ["Ga", 0.6667, 0.3333, 0.5028], ["Ga", 0.8333, 0.6667, 0.5028], ["Ga", 0.8333, 0.1667, 0.5028], ["N", 0.1667, 0.6667, 0.4888], ["N", 0.3333, 1.0, 0.4888], ["N", 0.1667, 0.1667, 0.4888], ["N", 0.3333, 0.5, 0.4888], ["N", 0.5, 0.8333, 0.4888], ["N", 0.5, 0.3333, 0.4888], ["N", 0.6667, 0.6667, 0.4888], ["N", 0.8333, 1.0, 0.4888], ["N", 0.6667, 0.1667, 0.4888], ["N", 0.8333, 0.5, 0.4888], ["N", 0.0, 0.8333, 0.4888], ["N", 1.0, 0.3333, 0.4888], ["Ga", 0.1667, 0.6667, 0.4457], ["Ga", 0.3333, 1.0, 0.4457], ["Ga", 0.1667, 0.1667, 0.4457], ["Ga", 0.3333, 0.5, 0.4457], ["Ga", 0.5, 0.8333, 0.4457], ["Ga", 0.5, 0.3333, 0.4457], ["Ga", 0.6667, 0.6667, 0.4457], ["Ga", 0.8333, 1.0, 0.4457], ["Ga", 0.6667, 0.1667, 0.4457], ["Ga", 0.8333, 0.5, 0.4457], ["Ga", 0.0, 0.8333, 0.4457], ["Ga", 1.0, 0.3333, 0.4457], ["N", 0.0, 0.5, 0.4317], ["N", 0.1667, 0.8333, 0.4317], ["N", 0.0, 0.0, 0.4317], ["N", 0.1667, 0.3333, 0.4317], ["N", 0.3333, 0.6667, 0.4317], ["N", 0.3333, 0.1667, 0.4317], ["N", 0.5, 0.5, 0.4317], ["N", 0.6667, 0.8333, 0.4317], ["N", 0.5, 0.0, 0.4317], ["N", 0.6667, 0.3333, 0.4317], ["N", 0.8333, 0.6667, 0.4317], ["N", 0.8333, 0.1667, 0.4317], ["Ga", 0.0, 0.5, 0.3886], ["Ga", 0.1667, 0.8333, 0.3886], ["Ga", 0.0, 0.0, 0.3886], ["Ga", 0.1667, 0.3333, 0.3886], ["Ga", 0.3333, 0.6667, 0.3886], ["Ga", 0.3333, 0.1667, 0.3886], ["Ga", 0.5, 0.5, 0.3886], ["Ga", 0.6667, 0.8333, 0.3886], ["Ga", 0.5, 0.0, 0.3886], ["Ga", 0.6667, 0.3333, 0.3886], ["Ga", 0.8333, 0.6667, 0.3886], ["Ga", 0.8333, 0.1667, 0.3886], ["N", 0.1667, 0.6667, 0.3745], ["N", 0.3333, 1.0, 0.3745], ["N", 0.1667, 0.1667, 0.3745], ["N", 0.3333, 0.5, 0.3745], ["N", 0.5, 0.8333, 0.3745], ["N", 0.5, 0.3333, 0.3745], ["N", 0.6667, 0.6667, 0.3745], ["N", 0.8333, 1.0, 0.3745], ["N", 0.6667, 0.1667, 0.3745], ["N", 0.8333, 0.5, 0.3745], ["N", 0.0, 0.8333, 0.3745], ["N", 1.0, 0.3333, 0.3745], ["H", 0.3333, 1.0, 0.3521], ["H", 0.1667, 0.1667, 0.3521], ["H", 0.3333, 0.5, 0.3521], ["H", 0.5, 0.8333, 0.3521], ["H", 0.6667, 0.6667, 0.3521], ["H", 0.6667, 0.1667, 0.3521], ["H", 0.8333, 0.5, 0.3521], ["H", 0.0, 0.8333, 0.3521], ["H", 1.0, 0.3333, 0.3521], ["Ga", 0.9982, 0.5, 0.0014], ["Ga", 0.1632, 0.8321, 0.0006], ["Ga", 0.9979, 0.9974, 0.0012], ["Ga", 0.1676, 0.3311, 0.0005], ["Ga", 0.3279, 0.6602, 0.9981], ["Ga", 0.3314, 0.1651, 0.0013], ["Ga", 0.4984, 0.497, 0.0017], ["Ga", 0.6692, 0.8314, 0.0003], ["Ga", 0.4966, 0.0018, 0.9958], ["Ga", 0.6671, 0.332, 0.0011], ["Ga", 0.8311, 0.6619, 0.0016], ["Ga", 0.8307, 0.1617, 0.9995], ["N", 0.1671, 0.6666, 0.0141], ["N", 0.3319, 0.9978, 0.0138], ["N", 0.1642, 0.1641, 0.0152], ["N", 0.332, 0.4991, 0.0146], ["N", 0.4977, 0.8318, 0.0108], ["N", 0.4996, 0.3311, 0.0146], ["N", 0.6646, 0.6639, 0.0151], ["N", 0.8322, 0.9981, 0.015], ["N", 0.664, 0.1622, 0.0132], ["N", 0.832, 0.497, 0.0158], ["N", 0.9957, 0.8304, 0.0147], ["N", 0.9984, 0.3305, 0.013], ["Ga", 0.1673, 0.6669, 0.057], ["Ga", 0.3339, 0.9996, 0.0567], ["Ga", 0.1665, 0.1664, 0.0575], ["Ga", 0.3332, 0.5004, 0.0572], ["Ga", 0.4994, 0.8335, 0.0554], ["Ga", 0.5002, 0.3332, 0.0574], ["Ga", 0.6666, 0.6667, 0.0575], ["Ga", 0.8333, 0.9998, 0.0574], ["Ga", 0.6659, 0.1652, 0.0564], ["Ga", 0.8331, 0.4996, 0.0579], ["Ga", 0.9995, 0.8331, 0.0574], ["Ga", 0.9996, 0.3325, 0.0567], ["N", 0.0, 0.5, 0.0712], ["N", 0.1667, 0.8333, 0.0712], ["N", 0.0, 0.0, 0.0712], ["N", 0.1667, 0.3333, 0.0712], ["N", 0.3333, 0.6667, 0.0712], ["N", 0.3333, 0.1667, 0.0712], ["N", 0.5, 0.5, 0.0712], ["N", 0.6667, 0.8333, 0.0712], ["N", 0.5, 0.0, 0.0712], ["N", 0.6667, 0.3333, 0.0712], ["N", 0.8333, 0.6667, 0.0712], ["N", 0.8333, 0.1667, 0.0712], ["Ga", 0.0, 0.5, 0.1142], ["Ga", 0.1667, 0.8333, 0.1142], ["Ga", 0.0, 0.0, 0.1142], ["Ga", 0.1667, 0.3333, 0.1142], ["Ga", 0.3333, 0.6667, 0.1142], ["Ga", 0.3333, 0.1667, 0.1142], ["Ga", 0.5, 0.5, 0.1142], ["Ga", 0.6667, 0.8333, 0.1142], ["Ga", 0.5, 0.0, 0.1142], ["Ga", 0.6667, 0.3333, 0.1142], ["Ga", 0.8333, 0.6667, 0.1142], ["Ga", 0.8333, 0.1667, 0.1142], ["N", 0.1667, 0.6667, 0.1283], ["N", 0.3333, 1.0, 0.1283], ["N", 0.1667, 0.1667, 0.1283], ["N", 0.3333, 0.5, 0.1283], ["N", 0.5, 0.8333, 0.1283], ["N", 0.5, 0.3333, 0.1283], ["N", 0.6667, 0.6667, 0.1283], ["N", 0.8333, 1.0, 0.1283], ["N", 0.6667, 0.1667, 0.1283], ["N", 0.8333, 0.5, 0.1283], ["N", 0.0, 0.8333, 0.1283], ["N", 1.0, 0.3333, 0.1283], ["Ga", 0.1667, 0.6667, 0.1714], ["Ga", 0.3333, 1.0, 0.1714], ["Ga", 0.1667, 0.1667, 0.1714], ["Ga", 0.3333, 0.5, 0.1714], ["Ga", 0.5, 0.8333, 0.1714], ["Ga", 0.5, 0.3333, 0.1714], ["Ga", 0.6667, 0.6667, 0.1714], ["Ga", 0.8333, 1.0, 0.1714], ["Ga", 0.6667, 0.1667, 0.1714], ["Ga", 0.8333, 0.5, 0.1714], ["Ga", 0.0, 0.8333, 0.1714], ["Ga", 1.0, 0.3333, 0.1714], ["N", 0.0, 0.5, 0.1854], ["N", 0.1667, 0.8333, 0.1854], ["N", 0.0, 0.0, 0.1854], ["N", 0.1667, 0.3333, 0.1854], ["N", 0.3333, 0.6667, 0.1854], ["N", 0.3333, 0.1667, 0.1854], ["N", 0.5, 0.5, 0.1854], ["N", 0.6667, 0.8333, 0.1854], ["N", 0.5, 0.0, 0.1854], ["N", 0.6667, 0.3333, 0.1854], ["N", 0.8333, 0.6667, 0.1854], ["N", 0.8333, 0.1667, 0.1854], ["Ga", 0.0, 0.5, 0.2285], ["Ga", 0.1667, 0.8333, 0.2285], ["Ga", 0.0, 0.0, 0.2285], ["Ga", 0.1667, 0.3333, 0.2285], ["Ga", 0.3333, 0.6667, 0.2285], ["Ga", 0.3333, 0.1667, 0.2285], ["Ga", 0.5, 0.5, 0.2285], ["Ga", 0.6667, 0.8333, 0.2285], ["Ga", 0.5, 0.0, 0.2285], ["Ga", 0.6667, 0.3333, 0.2285], ["Ga", 0.8333, 0.6667, 0.2285], ["Ga", 0.8333, 0.1667, 0.2285], ["N", 0.1667, 0.6667, 0.2426], ["N", 0.3333, 1.0, 0.2426], ["N", 0.1667, 0.1667, 0.2426], ["N", 0.3333, 0.5, 0.2426], ["N", 0.5, 0.8333, 0.2426], ["N", 0.5, 0.3333, 0.2426], ["N", 0.6667, 0.6667, 0.2426], ["N", 0.8333, 1.0, 0.2426], ["N", 0.6667, 0.1667, 0.2426], ["N", 0.8333, 0.5, 0.2426], ["N", 0.0, 0.8333, 0.2426], ["N", 1.0, 0.3333, 0.2426], ["H", 0.3333, 1.0, 0.265], ["H", 0.1667, 0.1667, 0.265], ["H", 0.3333, 0.5, 0.265], ["H", 0.5, 0.8333, 0.265], ["H", 0.6667, 0.6667, 0.265], ["H", 0.6667, 0.1667, 0.265], ["H", 0.8333, 0.5, 0.265], ["H", 0.0, 0.8333, 0.265], ["H", 1.0, 0.3333, 0.265], ["O", 0.1563, 0.4957, 0.7023], ["O", 0.6847, 0.5084, 0.9155], ["O", 0.5294, 0.5991, 0.7596], ["Ti", 0.467, 0.5973, 0.7977], ["La", 0.4498, 0.8517, 0.9214], ["Ti", 0.4901, 0.7298, 0.7354], ["O", 0.9569, 0.4779, 0.9097], ["O", 0.0643, 0.058, 0.7465], ["Ti", 0.3733, 0.197, 0.727], ["O", 0.0289, 0.0152, 0.6601], ["O", 0.9793, 0.5599, 0.7534], ["O", 0.1983, 0.4707, 0.9103], ["Ti", 0.1229, 0.2424, 0.7492], ["Ti", 0.639, 0.7765, 0.8846], ["O", 0.4976, 0.7982, 0.8662], ["O", 0.0451, 0.3705, 0.7531], ["O", 0.6666, 0.3648, 0.6575], ["Ti", 0.0041, 0.7418, 0.7418], ["O", 0.313, 0.3178, 0.9131], ["O", 0.4996, 0.5108, 0.9608], ["O", 0.9575, 0.7118, 0.9074], ["O", 0.6887, 0.9506, 0.9107], ["O", 0.466, 0.0931, 0.709], ["O", 0.2879, 0.0285, 0.8174], ["Ti", 0.4341, 0.0894, 0.8463], ["O", 0.0325, 0.5215, 0.6582], ["O", 0.9841, 0.5106, 0.9613], ["La", 0.4799, 0.208, 0.9203], ["Ti", 0.3526, 0.0253, 0.6759], ["Ti", 0.1398, 0.5546, 0.7395], ["O", 0.499, 0.5133, 0.6567], ["O", 0.3568, 0.1217, 0.7622], ["O", 0.7508, 0.2178, 0.7777], ["Ti", 0.8374, 0.0062, 0.9355], ["O", 0.8009, 0.6233, 0.9617], ["O", 0.8216, 0.1212, 0.9596], ["Ti", 0.6665, 0.5425, 0.7432], ["Ti", 0.8064, 0.1878, 0.8136], ["Ti", 0.6235, 0.4676, 0.6794], ["O", 0.1405, 0.8601, 0.7662], ["O", 0.9937, 0.3025, 0.8129], ["O", 0.8847, 0.7631, 0.8491], ["Ti", 0.1186, 0.2813, 0.8838], ["O", 0.2812, 0.4882, 0.8012], ["La", 0.3976, 0.9297, 0.7764], ["O", 0.8302, 0.6974, 0.7562], ["O", 0.2971, 0.4136, 0.8566], ["O", 0.2917, 0.3134, 0.7351], ["O", 0.1306, 0.8233, 0.9612], ["O", 0.7365, 0.2271, 0.8464], ["O", 0.147, 0.3334, 0.6549], ["O", 0.0167, 0.1422, 0.9135], ["O", 0.5018, 0.0075, 0.6577], ["Ti", 0.0246, 0.3266, 0.6794], ["O", 0.4724, 0.2656, 0.8605], ["O", 0.5029, 0.6497, 0.9173], ["O", 0.6541, 0.7428, 0.8138], ["Ti", 0.121, 0.5608, 0.9299], ["O", 0.7129, 0.2879, 0.9078], ["O", 0.5746, 0.9067, 0.7442], ["O", 0.1, 0.1812, 0.8509], ["O", 0.7783, 0.7791, 0.9099], ["O", 0.4197, 0.0176, 0.8815], ["Ti", 0.8081, 0.465, 0.9364], ["O", 0.5267, 0.3768, 0.7123], ["Ti", 0.1186, 0.8406, 0.9232], ["Ti", 0.1617, 0.3186, 0.8207], ["Ti", 0.0357, 0.0334, 0.6995], ["Ti", 0.4878, 0.675, 0.6722], ["O", 0.1984, 0.0287, 0.9147], ["O", 0.4518, 0.7668, 0.8034], ["O", 0.3224, 0.6445, 0.6526], ["O", 0.8121, 0.2851, 0.716], ["O", 0.7677, 0.5789, 0.7069], ["Ti", 0.8001, 0.7662, 0.6923], ["Ti", 0.8343, 0.3484, 0.8771], ["O", 0.9801, 0.8333, 0.7077], ["O", 0.008, 0.0156, 0.9602], ["O", 0.4785, 0.0105, 0.9556], ["O", 0.5241, 0.0131, 0.8223], ["Ti", 0.8344, 0.3579, 0.7513], ["O", 0.1382, 0.7079, 0.7141], ["O", 0.2127, 0.8343, 0.659], ["O", 0.1972, 0.3307, 0.9604], ["O", 0.7666, 0.0091, 0.8108], ["O", 0.4137, 0.7466, 0.6999], ["O", 0.8266, 0.9403, 0.6999], ["O", 0.6278, 0.8226, 0.6553], ["O", 0.9896, 0.3221, 0.8735], ["Ti", 0.6715, 0.6523, 0.9398], ["O", 0.035, 0.2062, 0.707], ["O", 0.2944, 0.6229, 0.9573], ["O", 0.2297, 0.0708, 0.7024], ["O", 0.855, 0.2019, 0.6592], ["O", 0.3157, 0.6745, 0.7536], ["Ti", 0.1666, 0.15, 0.9393], ["O", 0.1773, 0.2157, 0.79], ["Ti", 0.1844, 0.6612, 0.6784], ["Ti", 0.4698, 0.4314, 0.8543], ["Ti", 0.1613, 0.031, 0.7875], ["O", 0.5996, 0.6753, 0.7061], ["O", 0.2068, 0.7382, 0.9128], ["Ti", 0.5844, 0.8789, 0.8302], ["O", 0.3219, 0.1725, 0.9612], ["O", 0.6975, 0.4141, 0.7577], ["O", 0.7574, 0.907, 0.8579], ["O", 0.6775, 0.3345, 0.9607], ["O", 0.7111, 0.8266, 0.9607], ["O", 0.4998, 0.4652, 0.8163], ["O", 0.6169, 0.6024, 0.8689], ["La", 0.6714, 0.058, 0.6964], ["Ti", 0.8145, 0.6409, 0.8795], ["O", 0.8243, 0.4991, 0.863], ["Ti", 0.3408, 0.4743, 0.9349], ["Ti", 0.8321, 0.8607, 0.8257], ["O", 0.7892, 0.6805, 0.657], ["O", 0.9949, 0.9436, 0.8032], ["O", 0.3673, 0.1623, 0.6539]]}, "structure_after_r2scan": {"lattice_angstrom": [[9.567, 5.524, 0.0], [-9.567, 5.524, 0.0], [0.0, 0.0, 45.467]], "sites_fractional": [["Ga", 0.0012, 0.5034, 0.6169], ["Ga", 0.1722, 0.8361, 0.6177], ["Ga", 0.006, 0.0046, 0.6202], ["Ga", 0.1667, 0.3357, 0.6156], ["Ga", 0.3328, 0.6673, 0.6134], ["Ga", 0.337, 0.1693, 0.6151], ["Ga", 0.4999, 0.5016, 0.6156], ["Ga", 0.6674, 0.8364, 0.6151], ["Ga", 0.5018, 0.0022, 0.6171], ["Ga", 0.6671, 0.3368, 0.6174], ["Ga", 0.8311, 0.6709, 0.6176], ["Ga", 0.8376, 0.1729, 0.6188], ["N", 0.1662, 0.669, 0.6021], ["N", 0.335, 0.0003, 0.6021], ["N", 0.1683, 0.1685, 0.6032], ["N", 0.3338, 0.4999, 0.6017], ["N", 0.5006, 0.8365, 0.6018], ["N", 0.5026, 0.3375, 0.6021], ["N", 0.6661, 0.6694, 0.6018], ["N", 0.8383, 0.0046, 0.6047], ["N", 0.6698, 0.1707, 0.6039], ["N", 0.835, 0.5051, 0.6038], ["N", 0.0032, 0.8361, 0.6049], ["N", 0.9996, 0.3372, 0.6024], ["Ga", 0.1659, 0.6671, 0.5596], ["Ga", 0.3335, 0.9994, 0.5597], ["Ga", 0.1664, 0.1663, 0.5602], ["Ga", 0.3334, 0.4994, 0.5592], ["Ga", 0.5003, 0.8345, 0.5594], ["Ga", 0.5006, 0.334, 0.5596], ["Ga", 0.6667, 0.6669, 0.5595], ["Ga", 0.835, 0.0015, 0.5609], ["Ga", 0.6674, 0.1673, 0.5606], ["Ga", 0.8336, 0.5009, 0.5605], ["Ga", 0.0006, 0.834, 0.5611], ["Ga", 0.9994, 0.3337, 0.5599], ["N", 0.0, 0.5, 0.5459], ["N", 0.1667, 0.8333, 0.5459], ["N", 0.0, 0.0, 0.5459], ["N", 0.1667, 0.3333, 0.5459], ["N", 0.3333, 0.6667, 0.5459], ["N", 0.3333, 0.1667, 0.5459], ["N", 0.5, 0.5, 0.5459], ["N", 0.6667, 0.8333, 0.5459], ["N", 0.5, 0.0, 0.5459], ["N", 0.6667, 0.3333, 0.5459], ["N", 0.8333, 0.6667, 0.5459], ["N", 0.8333, 0.1667, 0.5459], ["Ga", 0.0, 0.5, 0.5028], ["Ga", 0.1667, 0.8333, 0.5028], ["Ga", 0.0, 0.0, 0.5028], ["Ga", 0.1667, 0.3333, 0.5028], ["Ga", 0.3333, 0.6667, 0.5028], ["Ga", 0.3333, 0.1667, 0.5028], ["Ga", 0.5, 0.5, 0.5028], ["Ga", 0.6667, 0.8333, 0.5028], ["Ga", 0.5, 0.0, 0.5028], ["Ga", 0.6667, 0.3333, 0.5028], ["Ga", 0.8333, 0.6667, 0.5028], ["Ga", 0.8333, 0.1667, 0.5028], ["N", 0.1667, 0.6667, 0.4888], ["N", 0.3333, 1.0, 0.4888], ["N", 0.1667, 0.1667, 0.4888], ["N", 0.3333, 0.5, 0.4888], ["N", 0.5, 0.8333, 0.4888], ["N", 0.5, 0.3333, 0.4888], ["N", 0.6667, 0.6667, 0.4888], ["N", 0.8333, 1.0, 0.4888], ["N", 0.6667, 0.1667, 0.4888], ["N", 0.8333, 0.5, 0.4888], ["N", 0.0, 0.8333, 0.4888], ["N", 1.0, 0.3333, 0.4888], ["Ga", 0.1667, 0.6667, 0.4457], ["Ga", 0.3333, 1.0, 0.4457], ["Ga", 0.1667, 0.1667, 0.4457], ["Ga", 0.3333, 0.5, 0.4457], ["Ga", 0.5, 0.8333, 0.4457], ["Ga", 0.5, 0.3333, 0.4457], ["Ga", 0.6667, 0.6667, 0.4457], ["Ga", 0.8333, 1.0, 0.4457], ["Ga", 0.6667, 0.1667, 0.4457], ["Ga", 0.8333, 0.5, 0.4457], ["Ga", 0.0, 0.8333, 0.4457], ["Ga", 1.0, 0.3333, 0.4457], ["N", 0.0, 0.5, 0.4317], ["N", 0.1667, 0.8333, 0.4317], ["N", 0.0, 0.0, 0.4317], ["N", 0.1667, 0.3333, 0.4317], ["N", 0.3333, 0.6667, 0.4317], ["N", 0.3333, 0.1667, 0.4317], ["N", 0.5, 0.5, 0.4317], ["N", 0.6667, 0.8333, 0.4317], ["N", 0.5, 0.0, 0.4317], ["N", 0.6667, 0.3333, 0.4317], ["N", 0.8333, 0.6667, 0.4317], ["N", 0.8333, 0.1667, 0.4317], ["Ga", 0.0, 0.5, 0.3886], ["Ga", 0.1667, 0.8333, 0.3886], ["Ga", 0.0, 0.0, 0.3886], ["Ga", 0.1667, 0.3333, 0.3886], ["Ga", 0.3333, 0.6667, 0.3886], ["Ga", 0.3333, 0.1667, 0.3886], ["Ga", 0.5, 0.5, 0.3886], ["Ga", 0.6667, 0.8333, 0.3886], ["Ga", 0.5, 0.0, 0.3886], ["Ga", 0.6667, 0.3333, 0.3886], ["Ga", 0.8333, 0.6667, 0.3886], ["Ga", 0.8333, 0.1667, 0.3886], ["N", 0.1667, 0.6667, 0.3745], ["N", 0.3333, 1.0, 0.3745], ["N", 0.1667, 0.1667, 0.3745], ["N", 0.3333, 0.5, 0.3745], ["N", 0.5, 0.8333, 0.3745], ["N", 0.5, 0.3333, 0.3745], ["N", 0.6667, 0.6667, 0.3745], ["N", 0.8333, 1.0, 0.3745], ["N", 0.6667, 0.1667, 0.3745], ["N", 0.8333, 0.5, 0.3745], ["N", 0.0, 0.8333, 0.3745], ["N", 1.0, 0.3333, 0.3745], ["H", 0.3333, 1.0, 0.3521], ["H", 0.1667, 0.1667, 0.3521], ["H", 0.3333, 0.5, 0.3521], ["H", 0.5, 0.8333, 0.3521], ["H", 0.6667, 0.6667, 0.3521], ["H", 0.6667, 0.1667, 0.3521], ["H", 0.8333, 0.5, 0.3521], ["H", 0.0, 0.8333, 0.3521], ["H", 1.0, 0.3333, 0.3521], ["Ga", 0.9985, 0.4988, 0.0014], ["Ga", 0.1632, 0.8316, 0.0001], ["Ga", 0.999, 0.9978, 0.0012], ["Ga", 0.1685, 0.331, 0.0008], ["Ga", 0.3285, 0.6601, 0.9982], ["Ga", 0.3323, 0.1652, 0.0016], ["Ga", 0.4993, 0.4973, 0.0019], ["Ga", 0.671, 0.8312, 0.0002], ["Ga", 0.4968, 0.0013, 0.9959], ["Ga", 0.6667, 0.331, 0.0013], ["Ga", 0.832, 0.6612, 0.0015], ["Ga", 0.8315, 0.1615, 0.9996], ["N", 0.1671, 0.6661, 0.0139], ["N", 0.3319, 0.997, 0.0138], ["N", 0.1651, 0.1641, 0.0153], ["N", 0.3329, 0.4993, 0.0147], ["N", 0.499, 0.8316, 0.0108], ["N", 0.5003, 0.3315, 0.0148], ["N", 0.666, 0.6638, 0.0152], ["N", 0.8334, 0.9982, 0.015], ["N", 0.6647, 0.1616, 0.0133], ["N", 0.8325, 0.4961, 0.0157], ["N", 0.9966, 0.8304, 0.0145], ["N", 0.9993, 0.3301, 0.0132], ["Ga", 0.1673, 0.667, 0.0568], ["Ga", 0.3337, 0.9994, 0.0566], ["Ga", 0.1664, 0.1664, 0.0576], ["Ga", 0.3332, 0.5004, 0.0572], ["Ga", 0.4996, 0.8335, 0.0554], ["Ga", 0.5002, 0.3333, 0.0575], ["Ga", 0.6668, 0.6667, 0.0575], ["Ga", 0.8334, 0.9999, 0.0573], ["Ga", 0.6659, 0.1651, 0.0564], ["Ga", 0.8331, 0.4995, 0.0578], ["Ga", 0.9996, 0.8331, 0.0572], ["Ga", 0.9997, 0.3324, 0.0567], ["N", 0.0, 0.5, 0.0712], ["N", 0.1667, 0.8333, 0.0712], ["N", 0.0, 0.0, 0.0712], ["N", 0.1667, 0.3333, 0.0712], ["N", 0.3333, 0.6667, 0.0712], ["N", 0.3333, 0.1667, 0.0712], ["N", 0.5, 0.5, 0.0712], ["N", 0.6667, 0.8333, 0.0712], ["N", 0.5, 0.0, 0.0712], ["N", 0.6667, 0.3333, 0.0712], ["N", 0.8333, 0.6667, 0.0712], ["N", 0.8333, 0.1667, 0.0712], ["Ga", 0.0, 0.5, 0.1142], ["Ga", 0.1667, 0.8333, 0.1142], ["Ga", 0.0, 0.0, 0.1142], ["Ga", 0.1667, 0.3333, 0.1142], ["Ga", 0.3333, 0.6667, 0.1142], ["Ga", 0.3333, 0.1667, 0.1142], ["Ga", 0.5, 0.5, 0.1142], ["Ga", 0.6667, 0.8333, 0.1142], ["Ga", 0.5, 0.0, 0.1142], ["Ga", 0.6667, 0.3333, 0.1142], ["Ga", 0.8333, 0.6667, 0.1142], ["Ga", 0.8333, 0.1667, 0.1142], ["N", 0.1667, 0.6667, 0.1283], ["N", 0.3333, 1.0, 0.1283], ["N", 0.1667, 0.1667, 0.1283], ["N", 0.3333, 0.5, 0.1283], ["N", 0.5, 0.8333, 0.1283], ["N", 0.5, 0.3333, 0.1283], ["N", 0.6667, 0.6667, 0.1283], ["N", 0.8333, 1.0, 0.1283], ["N", 0.6667, 0.1667, 0.1283], ["N", 0.8333, 0.5, 0.1283], ["N", 0.0, 0.8333, 0.1283], ["N", 1.0, 0.3333, 0.1283], ["Ga", 0.1667, 0.6667, 0.1714], ["Ga", 0.3333, 1.0, 0.1714], ["Ga", 0.1667, 0.1667, 0.1714], ["Ga", 0.3333, 0.5, 0.1714], ["Ga", 0.5, 0.8333, 0.1714], ["Ga", 0.5, 0.3333, 0.1714], ["Ga", 0.6667, 0.6667, 0.1714], ["Ga", 0.8333, 1.0, 0.1714], ["Ga", 0.6667, 0.1667, 0.1714], ["Ga", 0.8333, 0.5, 0.1714], ["Ga", 0.0, 0.8333, 0.1714], ["Ga", 1.0, 0.3333, 0.1714], ["N", 0.0, 0.5, 0.1854], ["N", 0.1667, 0.8333, 0.1854], ["N", 0.0, 0.0, 0.1854], ["N", 0.1667, 0.3333, 0.1854], ["N", 0.3333, 0.6667, 0.1854], ["N", 0.3333, 0.1667, 0.1854], ["N", 0.5, 0.5, 0.1854], ["N", 0.6667, 0.8333, 0.1854], ["N", 0.5, 0.0, 0.1854], ["N", 0.6667, 0.3333, 0.1854], ["N", 0.8333, 0.6667, 0.1854], ["N", 0.8333, 0.1667, 0.1854], ["Ga", 0.0, 0.5, 0.2285], ["Ga", 0.1667, 0.8333, 0.2285], ["Ga", 0.0, 0.0, 0.2285], ["Ga", 0.1667, 0.3333, 0.2285], ["Ga", 0.3333, 0.6667, 0.2285], ["Ga", 0.3333, 0.1667, 0.2285], ["Ga", 0.5, 0.5, 0.2285], ["Ga", 0.6667, 0.8333, 0.2285], ["Ga", 0.5, 0.0, 0.2285], ["Ga", 0.6667, 0.3333, 0.2285], ["Ga", 0.8333, 0.6667, 0.2285], ["Ga", 0.8333, 0.1667, 0.2285], ["N", 0.1667, 0.6667, 0.2426], ["N", 0.3333, 1.0, 0.2426], ["N", 0.1667, 0.1667, 0.2426], ["N", 0.3333, 0.5, 0.2426], ["N", 0.5, 0.8333, 0.2426], ["N", 0.5, 0.3333, 0.2426], ["N", 0.6667, 0.6667, 0.2426], ["N", 0.8333, 1.0, 0.2426], ["N", 0.6667, 0.1667, 0.2426], ["N", 0.8333, 0.5, 0.2426], ["N", 0.0, 0.8333, 0.2426], ["N", 1.0, 0.3333, 0.2426], ["H", 0.3333, 1.0, 0.265], ["H", 0.1667, 0.1667, 0.265], ["H", 0.3333, 0.5, 0.265], ["H", 0.5, 0.8333, 0.265], ["H", 0.6667, 0.6667, 0.265], ["H", 0.6667, 0.1667, 0.265], ["H", 0.8333, 0.5, 0.265], ["H", 0.0, 0.8333, 0.265], ["H", 1.0, 0.3333, 0.265], ["O", 0.1607, 0.4986, 0.7013], ["O", 0.6938, 0.5137, 0.9154], ["O", 0.5413, 0.6023, 0.7598], ["Ti", 0.4772, 0.5999, 0.798], ["La", 0.4522, 0.8473, 0.9216], ["Ti", 0.5041, 0.736, 0.7363], ["O", 0.9579, 0.4914, 0.9093], ["O", 0.0696, 0.0584, 0.7464], ["Ti", 0.38, 0.1974, 0.7271], ["O", 0.0283, 0.0116, 0.6603], ["O", 0.9894, 0.5608, 0.7531], ["O", 0.1986, 0.4722, 0.9109], ["Ti", 0.1306, 0.2431, 0.7497], ["Ti", 0.6463, 0.7814, 0.8849], ["O", 0.502, 0.7997, 0.8665], ["O", 0.0568, 0.3743, 0.7528], ["O", 0.6667, 0.3675, 0.6572], ["Ti", 0.0128, 0.742, 0.7419], ["O", 0.3137, 0.3204, 0.9135], ["O", 0.5024, 0.5129, 0.9612], ["O", 0.9714, 0.7324, 0.9046], ["O", 0.6931, 0.95, 0.9112], ["O", 0.4705, 0.0928, 0.7088], ["O", 0.2881, 0.0263, 0.8179], ["Ti", 0.4317, 0.0866, 0.8474], ["O", 0.0259, 0.5226, 0.6579], ["O", 0.9819, 0.5005, 0.9612], ["La", 0.4796, 0.2021, 0.9212], ["Ti", 0.3544, 0.0243, 0.676], ["Ti", 0.1504, 0.5581, 0.7389], ["O", 0.501, 0.5155, 0.6569], ["O", 0.3633, 0.1219, 0.7623], ["O", 0.7659, 0.2215, 0.7771], ["Ti", 0.8427, 0.0083, 0.9361], ["O", 0.8042, 0.6214, 0.9618], ["O", 0.8245, 0.123, 0.9597], ["Ti", 0.6764, 0.5411, 0.7435], ["Ti", 0.8193, 0.1948, 0.8138], ["Ti", 0.627, 0.4717, 0.6796], ["O", 0.1481, 0.8603, 0.7665], ["O", 0.0063, 0.3099, 0.8132], ["O", 0.8883, 0.7674, 0.8486], ["Ti", 0.1225, 0.2836, 0.8841], ["O", 0.2911, 0.4906, 0.8015], ["La", 0.4037, 0.9294, 0.7775], ["O", 0.8396, 0.6962, 0.7564], ["O", 0.3047, 0.4141, 0.8569], ["O", 0.2989, 0.3143, 0.7355], ["O", 0.1303, 0.8192, 0.9607], ["O", 0.7455, 0.2331, 0.8456], ["O", 0.1428, 0.3351, 0.6551], ["O", 0.0206, 0.1435, 0.9136], ["O", 0.5024, 0.0062, 0.6576], ["Ti", 0.0204, 0.322, 0.6808], ["O", 0.4761, 0.2639, 0.8613], ["O", 0.5056, 0.6484, 0.9174], ["O", 0.6606, 0.7451, 0.8139], ["Ti", 0.1209, 0.5626, 0.9298], ["O", 0.7188, 0.2908, 0.908], ["O", 0.5859, 0.9122, 0.7458], ["O", 0.1035, 0.1835, 0.8512], ["O", 0.7816, 0.7791, 0.91], ["O", 0.4186, 0.0145, 0.8825], ["Ti", 0.8072, 0.4595, 0.9371], ["O", 0.533, 0.3775, 0.7125], ["Ti", 0.1292, 0.8475, 0.9225], ["Ti", 0.1724, 0.3213, 0.8209], ["Ti", 0.0409, 0.0334, 0.7002], ["Ti", 0.496, 0.6811, 0.6729], ["O", 0.2082, 0.0361, 0.9152], ["O", 0.4585, 0.7686, 0.8037], ["O", 0.3257, 0.6502, 0.6539], ["O", 0.8303, 0.2853, 0.7148], ["O", 0.7747, 0.5798, 0.7069], ["Ti", 0.8091, 0.7671, 0.6925], ["Ti", 0.8389, 0.3535, 0.877], ["O", 0.9878, 0.8334, 0.7078], ["O", 0.0111, 0.0183, 0.9604], ["O", 0.4776, 0.0074, 0.9556], ["O", 0.524, 0.013, 0.8236], ["Ti", 0.8487, 0.3585, 0.7504], ["O", 0.1471, 0.711, 0.7139], ["O", 0.2119, 0.8346, 0.6586], ["O", 0.2, 0.3315, 0.9608], ["O", 0.771, 0.0135, 0.8115], ["O", 0.4395, 0.7655, 0.7006], ["O", 0.832, 0.9383, 0.7017], ["O", 0.6351, 0.8278, 0.6555], ["O", 0.9929, 0.3255, 0.8745], ["Ti", 0.6748, 0.6515, 0.9398], ["O", 0.0426, 0.2064, 0.7071], ["O", 0.2978, 0.6247, 0.9574], ["O", 0.2345, 0.0706, 0.7029], ["O", 0.8539, 0.197, 0.6594], ["O", 0.3268, 0.6771, 0.7531], ["Ti", 0.1708, 0.155, 0.9397], ["O", 0.1852, 0.2156, 0.7902], ["Ti", 0.1783, 0.6578, 0.6772], ["Ti", 0.4779, 0.4326, 0.8545], ["Ti", 0.1674, 0.0307, 0.7877], ["O", 0.6069, 0.6734, 0.7056], ["O", 0.2118, 0.7391, 0.9124], ["Ti", 0.5889, 0.882, 0.8311], ["O", 0.3252, 0.1743, 0.9617], ["O", 0.7092, 0.4119, 0.7567], ["O", 0.7601, 0.9104, 0.858], ["O", 0.671, 0.3292, 0.9609], ["O", 0.7155, 0.8265, 0.9608], ["O", 0.5082, 0.4655, 0.8165], ["O", 0.6208, 0.6042, 0.8692], ["La", 0.6708, 0.0521, 0.6965], ["Ti", 0.8203, 0.6451, 0.8791], ["O", 0.8245, 0.5007, 0.8623], ["Ti", 0.3445, 0.4784, 0.9351], ["Ti", 0.8381, 0.8661, 0.8254], ["O", 0.7918, 0.6792, 0.657], ["O", 0.9992, 0.9454, 0.8026], ["O", 0.3667, 0.1607, 0.6541]]}, "definitions": "The barrier for holes is the channel's valence edge less the insulator's, and that for electrons is the insulator's conduction edge less the channel's. By our own rule, the glass's valence edge passes over one filled level for every 20 anions, which in oxides usually puts it 0.2 to 0.7 eV under the highest, and with nitrogen can put it further. Its conduction edge passes over up to as many empty levels that are spread over fewer than ten atoms.", "run_times": ["r²SCAN and HSE06 on the channel's crystal (4 atoms): 11 s on 16 vCPUs (Intel Xeon).", "melt, quench and vibrations of the glass with PET-MAD, 6 runs (103 atoms): 2,881 to 3,139 s each on 4 vCPUs (AMD EPYC).", "r²SCAN relaxation of the glass in the DFT code, 6 runs (103 atoms): 162 to 531 s each on 16 vCPUs (AMD EPYC, Intel Xeon).", "levels of the glass in the DFT code, once with HSE06 and twice with dielectric-dependent PBE0, 6 runs (103 atoms): 287 to 853 s each on 16 vCPUs (AMD EPYC, Intel Xeon).", "melt and quench of the insulator on the channel with PET-MAD, 10 runs (286 atoms): 755 to 1,679 s each on 16 vCPUs (AMD EPYC, Intel Xeon).", "r²SCAN relaxation of the stack in the DFT code, 10 runs (376 atoms): 482 to 861 s each on 16 vCPUs (AMD EPYC, Intel Xeon)."]}